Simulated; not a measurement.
{"formula": "KTl2HoCl6", "space_group": "R-3", "property": "relaxed structure and formation energy", "method": {"name": "r²SCAN+rVV10", "program": "Our DFT code, and our DFT code for spin–orbit coupling"}, "notes": ["A learned potential took the relaxation's first steps, and DFT finished it. No distortion of lower symmetry was looked for, except any that an order of spins or orbitals brings, so the crystal may be unstable against one.", "The values with spin–orbit coupling rest on a further run, with no atom moved. All the others leave it out. In our tests on six compounds, our DFT code and VASP differed by 0.01 eV per atom on average in the coupling's effect on the formation energy.", "The hull is built from a list of measured and predicted phases of these elements, in the same method. Most of those were relaxed by a learned potential and then loosely by DFT, which in a few left the potential's cell as it was.", "Our list of phases has no other structure of this formula, so none was compared.", "Ho is calculated as trivalent, with its 4f electrons held in the core, so their moment and levels are left out. Its PAW file is pslibrary's, regenerated with an added f projector that was set by agreement with VASP.", "The gap in r²SCAN+rVV10 is usually too narrow, but the 4f levels that are left out, above all Pr's and Tb's, can really lie inside a wide gap, and make the real one narrower still.", "With spin–orbit coupling a gap in r²SCAN+rVV10 is usually too narrow, so it needn't be nearer the real one than the gap without."], "caution": "Some of these results are doubtful; see the notes after them.", "structure": {"cell": {"a": 7.907, "c": 17.281}, "sites": [["K", "3a", 0, 0, 0], ["Tl", "6c", 0, 0, 0.2652], ["Ho", "3b", 0, 0, 0.5], ["Cl", "18f", 0.0446, 0.2873, 0.5884]], "relaxed_in": "r²SCAN+rVV10", "before_relaxation": {"source": "a calculated one from the Alexandria database", "space_group": "R3", "cell": {"a": 7.784, "c": 19.645}, "sites": [["K", "3a", 0, 0, 0], ["Tl", "3a", 0, 0, 0.2134], ["Tl", "3a", 0, 0, 0.7195], ["Ho", "3a", 0, 0, 0.507], ["Cl", "9b", 0.0352, 0.7514, 0.5912], ["Cl", "9b", 0.0831, 0.3545, 0.1022]]}}, "values": {"formation_energy_eV_per_atom": -2.039, "energy_above_hull_meV_per_atom": 36, "band_gap_eV": 4.43, "gap_is_direct": true, "least_direct_gap_eV": 4.43, "density_g_per_cm3": 4.39, "volume_Å3_per_atom": 31.19, "magnetic_order_without_4f_moments": "none", "formation_energy_with_spin_orbit_eV_per_atom": -2.003, "band_gap_with_spin_orbit_eV": 4.16, "least_direct_gap_with_spin_orbit_eV": 4.16, "dimensions_of_bonding": 3, "is_polar": false, "nearest_neighbours_Å": {"Ho–Cl": 2.61, "K–Cl": 3.03, "Tl–Cl": 3.19}, "neighbours": {"K": "6 Cl at 3.03 Å [KCl₆ octahedron, angles 78 to 102°]", "Tl": "6 Cl (3 at 3.19 and 3 at 3.30 Å)", "Ho": "6 Cl at 2.61 Å [HoCl₆ octahedron]", "Cl": "1 Ho at 2.61 Å, 1 K at 3.03 Å and 2 Tl at 3.19 and 3.30 Å"}, "lowest_mixture_of_other_formulas": [{"formula": "K2HoCl5", "space_group": "Pnma", "share_of_atoms": 0.4, "formation_energy_eV_per_atom": -2.571, "structure_is_from": "the Materials Project"}, {"formula": "Tl2HoCl5", "space_group": "Pnma", "share_of_atoms": 0.4, "formation_energy_eV_per_atom": -2.011, "structure_is_from": "Alexandria"}, {"formula": "TlCl", "space_group": "Pm-3m", "share_of_atoms": 0.2, "formation_energy_eV_per_atom": -1.214, "structure_is_from": "the Materials Project"}], "energy_above_that_mixture_meV_per_atom": 36}, "notes_on_the_results": {"notes": ["The crystal's relaxation moved far from the starting structure.", "The crystal's relaxation began in space group R3 with 10 atoms in the primitive cell, and ended within 0.03 Å of the higher symmetry of space group R-3.", "Through its 6 Cl, Tl shares a face with 1 Ho, edges with 3 Tl, and corners with 3 Ho. Through its 6 Cl, Ho shares faces with 2 Tl, and corners with 6 Tl. That count leaves out K.", "The formation energy is relative to bcc K, hcp Tl, hcp Ho (with weak ferromagnetic 5d moments in r²SCAN+rVV10; another order or stacking of that metal may lie slightly lower) and Cl₂ molecules.", "Formation energies here have false steps from one lanthanide to the next. The energy above the hull mostly cancels these steps. These calculations overstate the lanthanides' contraction. In our r²SCAN tests against measured cells, insulators' volumes were typically 2% too large with Pr or Nd and 1 to 2% too small with Dy to Tm, against 0.5% too large with Y, La or Lu.", "No moments survive from a start with parallel spins.", "The band gap is direct, at the zone-boundary point k = (0, 0, 1.5). Here k is in the reciprocal axes of the conventional cell.", "The earlier builds can't add it with PAW files that hold 4f electrons in the core. The two runs' gaps are 4.16 eV with the coupling and 4.43 eV without it, and the gap that is given adds that change to the ground state's own."], "on_the_method": {"known_error": "On compounds with a large volume per atom in our tests, it missed measured formation enthalpies by 0.06 eV per atom and volumes by 1.7% on average. Its competing phases and elements may have used any of our builds. Put on one zero, their energies agreed within 0.13 meV per atom in nine of ten, but about one magnetic run in fifty ended in another state."}}, "run_times": {"relaxation_and_ground_state": ["The learned potential PET-OMat, first guess at the structure, which DFT may not use (10 atoms): 7 s on 4 vCPUs (Intel Xeon).", "Our DFT code, r²SCAN+rVV10 single point (10 atoms, 3×3×3 k-mesh, spin-polarised): 7 s on 4 vCPUs (AMD EPYC).", "Our DFT code, r²SCAN+rVV10 relaxation, 2 runs (10 atoms, 3×3×3 k-mesh): 6 s (2 steps) and 17 s (11 steps) on 4 vCPUs (AMD EPYC).", "Our DFT code, r²SCAN+rVV10 relaxation (10 atoms, 5×5×5 k-mesh, 2 steps): 8 s on 16 vCPUs (Intel Xeon).", "Our DFT code, r²SCAN+rVV10 single point with band energies (10 atoms, 3×3×3 k-mesh, bands at 47 k-points): 11 s on 16 vCPUs (Intel Xeon).", "Our DFT code, r²SCAN+rVV10 single point with band energies (10 atoms, 3×3×3 k-mesh, bands at 3 k-points): 6 s on 4 vCPUs (AMD EPYC).", "Our DFT code, r²SCAN+rVV10 single point with band energies (10 atoms, 3×3×3 k-mesh, bands at 8 k-points): 28 s on 4 vCPUs (Intel Xeon).", "Our DFT code, r²SCAN+rVV10+SOC single point with band energies (10 atoms, 3×3×3 k-mesh, bands at 8 k-points, with a search for the band edges over many further k-points): 94 s on 4 vCPUs (Intel Xeon).", "Together these used 16 vCPU-minutes."]}}